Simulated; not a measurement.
{"formula": "SrCd2Sb2", "space_group": "P-3m1", "property": "lattice thermal conductivity", "of": {"temperature_K": 600}, "method": {"name": "the phonons' Boltzmann equation with three-phonon, four-phonon and isotope scattering, and wave-like tunnelling between branches, on forces from r²SCAN+rVV10", "program": "The DFT code, phono3py 4.13 and FourPhonon 1.3, with our own scripts for the force constants", "known_error": "In our tests near 300 K, some in PBEsol, crystals that were too anharmonic for this method or had imaginary modes came out at 0.3 to 4 times the measured value."}, "notes": ["Wavevectors q are in the reciprocal axes of the conventional cell.", "The values leave out spin–orbit coupling.", "The remaining notes are on the crystal's structure and ground state.", "The ground state's two gaps alone don't show whether spin–orbit coupling has inverted the bands.", "With spin–orbit coupling a gap in r²SCAN+rVV10 is usually too narrow, unless the bands are inverted, so it needn't be nearer the real one than the gap without."], "caution": "Some of these results are doubtful; see the notes after them.", "structure": {"cell": {"a": 4.723, "c": 7.816}, "sites": [["Sr", "1a", 0, 0, 0], ["Cd", "2d", "1/3", "2/3", 0.3691], ["Sb", "2d", "1/3", "2/3", 0.7496]], "relaxed_in": "r²SCAN+rVV10", "starting_structure": "a measured one from the Crystallography Open Database"}, "values": {"conductivity_W_per_m_K": null}, "ground_state": {"method": "r²SCAN+rVV10", "program": "dft", "energy_above_hull_meV_per_atom": 0, "magnetic_order": "none"}, "notes_on_the_results": {"notes": ["The conductivity isn't settled, since in displacements as large as thermal motion's at 600 K the cubic forces are 34.5% of the harmonic ones, and we trust force constants of the lattice at rest only up to 30%. Its phonons' widths are on average 6.7% of their frequencies. The fitted force constants give no imaginary phonon.", "The solution itself came to 1.25 W/(m K), as a mean over directions. That and the figures below may be far off, and count as no values. In our tests, crystals that were too anharmonic mostly came out at 0.4 to 0.9 times their measured conductivities, but CuI at 4 times. The force constants were fitted to the forces in 114 randomly displaced supercells, with Born charges found by perturbation theory with r²SCAN.", "By direction, the solution came to 1.41 W/(m K) in the plane of a and b, and 0.93 along c.", "The heat capacity is 1.36 MJ/(m³ K). In displacements as large as classical thermal motion's, the cubic forces are 34% of the harmonic ones. The strongest bonds set that figure, which says little of a loosely held atom. Over all the modes, most of which carry little heat, the phonons' widths are on average 6.7% of their frequencies. Four-phonon collisions make 23% of the scattering of those that carry the heat.", "Half of the heat is carried by phonons below 30 cm⁻¹, and nine tenths below 67, in a spectrum that reaches 163. Half is carried by free paths of over 22 nm, in modes that hold 0.88% of the heat capacity. Half is carried by phonons that are faster than 1.7 km/s, and half by those that live longer than 12 ps. These medians follow whichever modes still carry the heat, so more scattering can raise them.", "By frequency, in steps of 20 cm⁻¹ from zero, the shares of the heat are 31, 40, 17, 3, 2 and 5%, with 2% above 120. By branch, counted from the lowest at each wavevector, the first 6 carry 26, 31, 26, 5, 3 and 0%, and the other 9 together 9%.", "These are the 8 modes with the largest shares of the heat on this mesh of 2,601 wavevectors, each with its number of equivalent wavevectors, its frequency, speed and lifetime, and their joint share: branch 3 at q = (1/17, 0, 0), ×6, 18 cm⁻¹, 3.7 km/s, 45 ps, 6.2%; branch 2 at q = (1/17, 0, 0), ×6, 10 cm⁻¹, 2.0 km/s, 77 ps, 3.1%; branch 3 at q = (0, 1/17, 1/9), ×6, 21 cm⁻¹, 3.1 km/s, 29 ps, 2.6%; branch 3 at q = (0, 0, 1/9), ×2, 16 cm⁻¹, 3.3 km/s, 63 ps, 2.5%; branch 1 at q = (1/17, 0, 0), ×6, 8 cm⁻¹, 1.8 km/s, 75 ps, 2.3%; branch 2 at q = (1/17, 0, 1/9), ×6, 13 cm⁻¹, 2.0 km/s, 64 ps, 2.2%; branch 2 at q = (0, 1/17, 1/9), ×6, 14 cm⁻¹, 1.9 km/s, 56 ps, 1.9%; branch 1 at q = (1/17, 0, 1/9), ×6, 12 cm⁻¹, 1.7 km/s, 71 ps, 1.9%. The modes nearest Γ also stand for the longer waves that the mesh misses, so their shares, and those of the lowest frequencies, depend on the mesh. The four-phonon rates are sampled at random, so the lifetime and share of a mode that is scattered mostly that way can be far off.", "It would be 28% higher without four-phonon scattering, the same with one isotope of each element, and 1% lower by relaxation times, which treat every collision as resisting the flow. Tunnelling between modes gives 11% of it, or 0.14 W/(m K), which is left out of the shares of the heat above. Our own correction for the longest sound waves, which phono3py's mesh samples poorly, gives 10% of the conductivity. In grains of 100 nm, whose walls scatter every phonon, it is 0.94 W/(m K), or 75% as much. That includes 0.14 W/(m K) of tunnelling, which was calculated again with the walls' scattering added to the modes' widths. Of the heat in those grains, tunnelling aside, half is carried below 35 cm⁻¹ and nine tenths below 99, and the lowest three branches carry 77%. With tunnelling, the conductivity within such a grain is 1.08 W/(m K) along a, 1.08 along b and 0.66 along c. Tunnelling isn't calculated again for the mean values without four-phonon scattering and with one isotope of each element, but is held at 0.14 W/(m K).", "By the fitted force constants, the lowest optical mode at Γ is 45 cm⁻¹, moving the atoms mostly perpendicular to c, with 54% of its kinetic energy on Cd and 46% on Sb; and the lowest mode of the waves that double the cell, at A, is 20 cm⁻¹, moving the atoms mostly perpendicular to c, with 46% of its kinetic energy on Sb, 37% on Cd and 17% on Sr. Under 40 cm⁻¹ the fit can be off by tens of cm⁻¹, and can hide a weak instability. A mode can be low because its atoms are heavy, so these shares needn't show which atom is held most loosely.", "At 600 K its phonons are strongly damped. Heat then also shifts their frequencies, which is left out, and can change the value by a third or more.", "A separate calculation of its harmonic spectrum, by frozen waves, found no imaginary mode at its own wavevectors.", "The remaining notes are on the crystal's structure and ground state.", "In r²SCAN+rVV10, a gap as narrow as this crystal's is often half the real one, or less."]}, "run_times": {"this_property": ["Drawing of randomly displaced supercells: 1 s on 4 vCPUs (AMD EPYC).", "r²SCAN+rVV10 single point, 118 runs: from 12 s (20 atoms, 3×3×3 k-mesh) to 1.9 min (30 atoms, 48 k-points) on 16 vCPUs, summing to 50 min.", "r²SCAN DFPT permittivity and Born charges with their ground state (5 atoms, 288 k-points, 1,125-point k-mesh for the density and further k-points of its own for the field's response): 60 s on 16 vCPUs (AMD EPYC).", "phono3py and FourPhonon, phonon Boltzmann transport with three-phonon scattering and randomly sampled four-phonon processes, after a fit of force constants to given forces (5 atoms, 2,601 three-phonon q-points): 2.8 min on 16 vCPUs (AMD EPYC).", "Together these used 14 vCPU-hours."]}}